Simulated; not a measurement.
{"formula": "InSbO4", "space_group": "Cmmm", "property": "effective masses", "method": {"name": "r²SCAN without spin–orbit coupling or phonons, as the bare bands' conductivity masses, averaged over each edge's carriers at 300 K", "program": "The DFT code and BoltzTraP2 26.3.1"}, "notes": ["A carrier's mass is the harmonic mean over directions.", "The distance to the next band is the least at one k-point, among the states within 0.1 eV of the edge.", "The remaining notes are on the crystal's structure and ground state.", "The gap of an oxide of Zn, Cd, In or tetravalent Sn in r²SCAN is often half the real one."], "caution": "Some of these results are doubtful; see the notes after them.", "values": {"electron_mass_mₑ": 0.23, "electron_masses_by_direction_mₑ": {"along c": 0.2, "along a": 0.22, "along b": 0.28}, "electron_density_of_states_mass_mₑ": 0.23, "effective_density_of_conduction_states_at_300_K_per_cm3": 2.7e+18, "conduction_bottom_at": "Γ", "distance_to_the_next_conduction_band_eV": 3.92, "hole_mass_mₑ": 1.7, "hole_masses_by_direction_mₑ": {"along a": 1.2, "along c": 2.0, "along b": 2.3}, "hole_density_of_states_mass_mₑ": 1.7, "effective_density_of_valence_states_at_300_K_per_cm3": 5.4e+19, "valence_top_at": "Γ", "distance_to_the_next_valence_band_eV": 0.42}, "structure": {"cell": {"a": 6.657, "b": 6.964, "c": 3.187}, "sites": [["In", "2a", 0, 0, 0], ["Sb", "2c", 0.5, 0, 0.5], ["O", "4h", 0.2083, 0, 0.5], ["O", "4i", 0, 0.3173, 0]], "relaxed_in": "r²SCAN", "starting_structure": "a calculated one from the Open Quantum Materials Database"}, "ground_state": {"method": "r²SCAN", "program": "dft", "energy_above_hull_meV_per_atom": 24, "magnetic_order": "none"}, "notes_on_the_results": {"notes": ["The gap of these bands, 1.42 eV, is well under HSE06's with spin–orbit coupling, 2.50, so a light band's mass is probably too light.", "The remaining notes are on the crystal's structure and ground state.", "The crystal lies 24 meV per atom above another structure of this formula, one from Alexandria in space group P2_1/c."], "on_the_method": {"known_error": "These bands' gap is far from HSE06's, which our tests don't cover, and a light band's mass can then be off by a factor of two or more."}}, "run_times": {"this_property": ["r²SCAN single point with band energies, 6 runs (6 atoms, 128 k-points): from 6 s (bands at 74 k-points) to 10 s (bands at 320 k-points) on 4 vCPUs (AMD EPYC), summing to 49 s.", "BoltzTraP2, band interpolation and Boltzmann transport (6 atoms, 3 bands, 390 irreducible k-points): 38 s on 4 vCPUs (Intel Xeon).", "Together these used 5.8 vCPU-minutes."]}}